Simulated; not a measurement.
{"formula": "Ba12InC18H4", "space_group": "C2/m", "property": "relaxed structure and formation energy", "method": {"name": "r²SCAN+rVV10", "program": "dft", "known_error": "On molecular and organic crystals with hydrogen in our tests, none with a Hubbard U, it put 14 formation energies 0.1 eV per atom below their measured enthalpies, and made volumes 5% too small, on average. Its competing phases and elements may have used any of our builds. Put on one zero, their energies agreed within 0.13 meV per atom in nine of ten, but about one magnetic run in fifty ended in another state."}, "notes": ["The hull is built from a list of measured and predicted phases of these elements, in the same method. Most of those were relaxed by a learned potential and then loosely by DFT, which in a few left the potential's cell as it was.", "A label such as Ba1 counts that element's sites, in the structure's order.", "The formation energy is relative to bcc Ba, fcc In, graphite and H₂ molecules.", "Our list of phases has no other structure of this formula, so none was compared.", "r²SCAN+rVV10 can give a metal moments that are too large, or that the real one lacks, and can choose the wrong order."], "caution": "Some of these results are doubtful; see the notes after them.", "structure": {"cell": {"a": 16.161, "b": 11.381, "c": 16.157, "beta": 90.45}, "sites": [["Ba", "4i", 0.0028, 0, 0.3071], ["Ba", "4i", 0.1893, 0, 0.5009], ["Ba", "4i", 0.3033, 0, 0.0001], ["Ba", "4i", 0.4959, 0, 0.8067], ["Ba", "8j", 0.095, 0.311, 0.5955], ["Ba", "8j", 0.0969, 0.1955, 0.0965], ["Ba", "8j", 0.1501, 0.1954, 0.847], ["Ba", "8j", 0.1558, 0.3047, 0.3468], ["In", "4i", 0.2515, 0, 0.25], ["C", "4g", 0, 0.3646, 0], ["C", "4h", 0, 0.1437, 0.5], ["C", "4i", 0.0153, 0, 0.8665], ["C", "4i", 0.0682, 0, 0.9289], ["C", "4i", 0.1297, 0, 0.9827], ["C", "4i", 0.1759, 0, 0.6795], ["C", "4i", 0.3171, 0, 0.8206], ["C", "4i", 0.3617, 0, 0.5207], ["C", "4i", 0.4247, 0, 0.5728], ["C", "4i", 0.4782, 0, 0.6346], ["C", "8j", 0.0566, 0.1538, 0.4421], ["C", "8j", 0.0579, 0.3566, 0.9435], ["C", "8j", 0.1709, 0.1153, 0.6745], ["C", "8j", 0.1783, 0.3848, 0.1749], ["H", "4e", 0.25, 0.25, 0], ["H", "4f", 0.25, 0.25, 0.5], ["H", "8j", 0.0031, 0.2502, 0.2487]], "relaxed_in": "r²SCAN+rVV10", "before_relaxation": {"source": "a measured one from the Crystallography Open Database", "space_group": "Im-3", "cell": {"a": 11.145}, "sites": [["Ba", "24g", 0, 0.1801, 0.3027], ["In", "2a", 0, 0, 0], ["C", "12e", 0.1517, 0, 0.5], ["C", "24g", 0, 0.3815, 0.1606], ["H", "8c", 0.25, 0.25, 0.25]]}}, "values": {"formation_energy_eV_per_atom": -0.081, "energy_above_hull_meV_per_atom": 183, "cohesive_energy_eV_per_atom": 5.15, "band_gap_eV": 0.0, "states_at_fermi_level_per_eV_per_atom": 0.16, "unenhanced_sommerfeld_coefficient_mJ_per_K2_per_mol_of_atoms": 0.38, "density_g_per_cm3": 4.43, "volume_Å3_per_atom": 21.23, "magnetic_order": "antiferromagnetic", "kind_of_order_is_decided_in_this_method": true, "net_moment_μB_per_formula_unit": 0.0, "dimensions_of_bonding": 3, "is_polar": false, "nearest_neighbours_Å": {"C–C": 1.31, "Ba–C": 2.79, "Ba–H": 2.96, "Ba–In": 4.11}, "neighbours": {"Ba1": "6 C at 2.82 to 3.12 Å, 2 H at 3.00 Å, 1 In at 4.13 Å and 9 Ba at 4.14 to 4.35 Å [2 more C at 3.52 Å]", "Ba2 and Ba4": "8 C at 2.79 to 3.48 Å, 2 H at 2.98 to 3.01 Å, 4 Ba at 4.09 to 4.15 Å and 1 In at 4.18 to 4.19 Å [1 more C at 3.94 to 3.97 Å]", "Ba3, Ba7 and Ba8": "6 C at 2.82 to 3.14 Å, 2 H at 2.96 to 3.01 Å, 1 In at 4.11 to 4.13 Å and 4 Ba at 4.10 to 4.17 Å [2 more C at 3.53 to 3.54 Å]", "Ba5": "8 C at 2.84 to 3.51 Å, 2 H at 3.03 and 3.06 Å and 1 In at 4.11 Å [1 more C at 4.01 Å]", "Ba6": "8 C at 2.82 to 3.53 Å, 2 H at 2.96 and 3.00 Å, 4 Ba (1 at 4.09, 1 at 4.10 and 2 at 4.13 Å) and 1 In at 4.15 Å [1 more C at 3.96 Å]", "In": "12 Ba at 4.11 to 4.19 Å", "C1, C2, C4, C6, C7 and C9": "2 C at 1.31 to 1.32 Å (170 to 172° apart) and 2 Ba at 2.89 to 2.92 Å", "C3, C5, C8, C10, C11, C12, C13 and C14": "1 C at 1.31 to 1.32 Å and 5 Ba at 2.79 to 3.16 Å", "H1, H2 and H3": "6 Ba at 2.96 to 3.06 Å"}, "lowest_mixture_of_other_formulas": [{"formula": "Ba3C3H2", "space_group": "Cmcm", "share_of_atoms": 0.457, "formation_energy_eV_per_atom": -0.337, "structure_is_by_analogy": true}, {"formula": "BaC6", "space_group": "P6_3/mmc", "share_of_atoms": 0.303, "formation_energy_eV_per_atom": -0.161, "structure_is_from": "the Materials Project"}, {"formula": "Ba2C3", "space_group": "C2/m", "share_of_atoms": 0.139, "formation_energy_eV_per_atom": -0.144, "structure_is_from": "our own calculations"}, {"formula": "Ba28In11", "space_group": "Imm2", "share_of_atoms": 0.101, "formation_energy_eV_per_atom": -0.398, "structure_is_by_analogy": true}], "energy_above_that_mixture_meV_per_atom": 183}, "measured": ["Measured at 173 K, in space group Im-3: a = 11.145 Å (Blankenship et al., Inorganic chemistry, 2015; COD 4341440). The relaxed volume is 7.3% larger. The relaxed crystal is less symmetric than the measured one: its cell's shape differs by strains of up to 0.5%, and its atoms are displaced by up to 0.22 Å. The measured crystal has half as many atoms in its primitive cell."], "notes_on_the_results": {"notes": ["DFT reaches this structure both by itself and after a learned potential has taken the relaxation's first steps. No distortion of lower symmetry was looked for, except any that an order of spins or orbitals brings, so the crystal may be unstable against one.", "The states at the Fermi level are averaged over about 0.1 eV. Its bands overlap so little that this average may be what gives it most of them, so they and the Sommerfeld coefficient are only rough.", "Its volume ends 7% larger than in the measured structure from which it began, which is beyond the usual error.", "The crystal's relaxation began in space group Im-3 with 35 atoms in the primitive cell, and didn't keep that symmetry.", "Through its 6 to 8 C and 2 H, each Ba shares faces with 5 to 6 Ba, edges with 5 to 8 Ba, and corners with 3 to 6 Ba. That count leaves out In.", "Against the structure on which the magnetic orders were first compared, the lowest one's relaxation shifts atoms by up to 0.14 Å.", "Any gap is under 0.05 eV, as the valence and conduction bands touch or nearly do."]}, "run_times": {"relaxation_and_ground_state": ["The learned potential PET-MAD, first guess at the structure, which DFT may not use (35 atoms): 16 s on 4 vCPUs (AMD EPYC).", "r²SCAN+rVV10 single point, 8 runs: from 9 s (35 atoms, 4×4×4 k-mesh, light settings) to 3.4 min (140 atoms, 16 k-points, spin-polarised, light settings) on 16 vCPUs (AMD EPYC), summing to 8.5 min.", "r²SCAN+rVV10 relaxation, 7 runs (spin-polarised): from 19 s (35 atoms, 3×3×3 k-mesh, 5 steps) to 7.7 min (140 atoms, 15 k-points, 8 steps) on 16 vCPUs, summing to 20 min.", "r²SCAN+rVV10 single point with band energies, 2 runs (140 atoms, 30 k-points, spin-polarised): 7.7 min (bands at 25 k-points) and 10 min (bands at 41 k-points) on 16 vCPUs (AMD EPYC).", "Together these used 12 vCPU-hours."]}}